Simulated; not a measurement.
{"film": "RuAl", "face": "RuAl(100)", "precursor": "Ru(EtCp)2", "co_reactants": ["AlH(CH3)2"], "abbreviations": {"EtCpH": "1-ethylcyclopentadiene, C7H10", "EtCp": "ethylcyclopentadienyl, C7H9"}, "about": "A calculated cycle of thermal atomic layer deposition (ALD), in growth on one face of the film itself, so it says nothing of nucleation on another material. Its values are calculated, and use a measurement only where they say so. The precursor and the process may never have been tried, and volatility wasn't calculated. * marks an adsorbed species, (g) a gas and (s) a solid. Formulas show which atoms are joined, and no multiple bonds.", "caveat": "In rev-vdW-DF2's tests of this slab with Cl, CO and an adatom, a finer k-mesh than the energies' moved an energy of adsorption by up to 0.02 eV (0.9%), a wider cell (where the site was the same) by 0.02 eV (0.9%), and more held layers by 0.02 eV (1.2%), where the percentages are of those energies' mean size.", "series": ["Thermal ALD on RuAl(100) with AlH(CH3)2, in which the metal's precursor changes", "Thermal ALD on RuAl(100) from Ru(EtCp)2, in which the co-reactant changes", "Thermal ALD from Ru(EtCp)2 and AlH(CH3)2, in which the film or its face changes"], "conditions": "Ru(EtCp)2 at 10 Pa for 2 s, then AlH(CH3)2 at 100 Pa for 10 s, each followed by 5 s in vacuum. Single AlH(CH3)2 units are in equilibrium with larger molecules, which are taken to land as such units with no barrier.", "method": {"slab": "The slab was cut from the crystal at rev-vdW-DF2's lattice (a = 2.993 Å), and is 8.8 Å thick, with its lowest 57% of atoms held and Al outermost. In rev-vdW-DF2 it had the lowest surface energy of 8 endings of 5 low-index faces that aren't polar, each in its smallest cell, at chemical potentials midway between those of the film's equilibria with its two neighbouring solids.", "dft": "Plane-wave PAW DFT in our DFT code. Each adsorbed fragment and each step was calculated alone on a slab about 11 to 14 Å wide. Learned potentials proposed poses and paths, and rev-vdW-DF2 gave the structures and the adsorbates' harmonic vibrations. r²SCAN+rVV10, optB88-vdW and RPBE are single points on those. optB88-vdW is close kin to rev-vdW-DF2, so their agreement shows little. RPBE has no dispersion, and can leave a molecule unbound on those structures, which acts as a false barrier to its landing, so its kinetics means little for bulky precursors.", "network": "The steps were listed by rule: the loss of each ligand, the scissions of small fragments, chosen transfers of H and of ligands, and the ways to volatile products. A step outside that list may be faster. A metal complex or silane that any of our cycles doses is taken only in the pose in which it lands, even where a step makes it on the face. Some have a form that is lower by 0.2 to about 2 eV, so such a step can be far too slow. A larger ligand breaks down only by the one or two routes that a rough search with the learned potential PET-MAD found easiest, and takes H in one order. That choice matters: for one Ru precursor, adding other cycles' carbon fragments cut the growth 7 to 600 times, and the precursor's own deposition thousands of times. The co-reactant by itself runs on all this cycle's steps, which depend on the precursor's ligands, so its own deposit, and whether growth counts as self-limited, can differ greatly between cycles on one face.", "rates": "Harmonic transition-state theory, on the adsorbates' own modes less a saddle's lowest, with those under 50 cm⁻¹ raised to that, and ideal gases with their full entropy. There's no tunnelling, and equivalent paths count once. Diffusion and a molecule's landing in its adsorbed state are assumed to have no barrier. An atom joins or leaves a solid, with no barrier, as a bare adatom. On a flat face a lone one usually lies well above the solid, so the last ligand may leave more easily at a real step or island. A metal atom can also do so with one of the face's O, as at a kink, and in a further run with one halogen. Either can give etching, which may or may not be real. Where DFT's layers of a compound film's own elements, or of Al or Zn, gather into islands, atoms also pass straight between those and the solids, which can speed etching as well as growth, though a step's values are a lone adatom's. Other atoms first have to leave theirs.", "simulation": "Our own mean-field rate equations, with 15 sites a nm² and nothing fitted to measurements, ran from the clean face for up to 100 cycles. Residues can go on building up for thousands, so even a growth that isn't marked as still changing may later fall, or stop. By-products never return, one with a metal, Si or B but no C or H leaves no faster than its vapour pressure in that functional allows (where it isn't also a reactant, and the calculated solids and 100 Pa of O2 can make it up; RPBE's is often many powers of ten above the others', and can give false etching), and the face keeps its structure. In a cycle, residues stay on top and block the face, and a solid that their chemical potentials favour is only noted. The precursor was also run by itself, on the steps that all its cycles on this face share, and once more with its metal's carbides, nitrides, oxides and phosphides free to grow and one atomic layer of the film within reach. Any carbon of its own can also become graphite, with no barrier, in a third such run, and in no other. In those three its own O, and its N except on a nitride, are crowded as its other fragments are. No other solid has a surface of its own, so the model can miss the growth of an oxide that ends a real window. The cycles ended sooner only where they repeated exactly, or were very slow to integrate. Any others are marked as still changing if their deposit varied by over 5% plus 0.005 atoms a nm² in the last 30, unless they swing. A swing's mean can depend on the time steps. The metal and each calculated compound of the film's two elements can grow, with no barrier to nucleation or to mixing, though a bare metal atom reaches a compound only through its pure solid, and one atomic layer of the earlier film can react in each cycle, or in the whole of a reactant's run by itself. Many windows rest on that depth. Bare foreign adatoms that are under 1e-20 a site name no solid, unless the face also holds islands of them, or bare carbon chains.", "crowding": "A fragment's binding weakens as in DFT's layers of it, or of one with the same two or more atoms other than H, and steeply beyond the densest, which a small cell can make too sharp for a large ligand. Any other, and NH3, is raised by the layer's spreading pressure times its van der Waals footprint, and if it's volatile by at most its binding. Any attraction in DFT's layers is left out, unless single atoms gather into islands. A gas with a calculated vapour pressure counts as volatile above 1e-4 Pa, a sharp switch that can itself start or stop the growth. Only this cycle's own layers lend their curves, so another cycle on this face may crowd the same fragment differently. A molecule that may lie on top of the layer takes almost no room, so one that evaporates slowly can pile up past a layer. A metal complex's saddle is raised as its reactants are, and any other by the mean of its two sides. There are no hydrogen bonds between unlike species, so NH3 and H2O are hindered too much. In 5678 of our rev-vdW-DF2 calculations of a fragment or a saddle in a layer of another, made after this rule was chosen, the mean rise was 0.52 eV, and 0.80 eV by this rule, whose mean error was 0.50 eV (77% of the rises' mean size). 40% of those layers were of O, CO, Cl or F, and 75% on pure metals. A full layer can jam, since a step's products need their whole size in it, which can give a false lack of growth. Growth can be very sensitive to those sizes: making one residue 7% smaller cut one cycle's a hundredfold, and giving fragments that differ only in H their own sizes, in place of one, moved some onsets by over 200 K, in several functionals alike. The model also assumes that H crowds only H, that bare metal atoms crowd only each other, that a co-reactant's own O, N, halogen, Si, B, Al or Zn species crowd only each other (but for O beside a halide or oxide precursor), and that all the rest crowd each other. In DFT's layers those groups do crowd each other. The assumption stands in for a real layer's defects and for reactions on top of it, so the groups' amounts can add up to more than a real face holds. One further run has a single group. Where a layer was calculated in two cells, and its lone fragment binds more strongly in the wider one than in the narrower, that gain is left out, as is any smaller repulsion."}, "checks_against_measurements": ["This model missed our pass mark against published processes (70% of each outcome right, and temperatures within 50 K, better than guessing their median and 75% in order). So did an earlier version, whose cases guided its changes. It ran at its own doses, on flat faces, and is fitted to no case, but wasn't built blind to any. Growth counted, self-limited or not, at any temperature that the paper tried, unless one foreign solid stayed favoured. The figures are rev-vdW-DF2's. Its new cases are too few for a pass. Of 6 processes that grew the metal, it grew it in 3, but all of those are just old cases with one more dose. In 6 that grew an oxide or a nitride, it grew no metal, but nothing else either. For 7 precursors, its temperatures of decomposition were a mean 219 K from the published ones (42% of the absolute temperature; +162 K with its sign), or 120 K (23%; +40 K) if their carbon can become graphite, against 85 K for guessing their median. Many of the published ones are only upper bounds, and one is disputed. On the old cases, which are no test of the changes, it grew the metal in 19 of the 24 that did (RPBE in 4, and rev-vdW-DF2 in 2 if every adsorbate crowds every other), and wrongly in 3 of the 11 that didn't. It was off by 78 K (16%; +58 K) in 18 lowest reported temperatures of growth, against 47 K for guessing, and by 267 K (50%; +255 K) in 8 of decomposition, or 126 K (24%; +37 K) with graphite, against 86 K. Temperatures outside 50 to 650 °C count as those ends, and without graphite 9 of the 15 precursors didn't decompose below 650 °C. Most of the processes that grew the metal burn the ligands of Ru, Rh or Ir, and none confirms the model's growth from a chloride, or of a silicide or an aluminide.", "Against the tabulated enthalpies of 26 whole reactions of 12 precursors (halides, carbonyls and RuO₄), for each molecule of precursor, the mean absolute error was 1.57 eV (47% of the mean size) in rev-vdW-DF2, 1.59 (47%) in r²SCAN+rVV10, 1.94 (57%) in optB88-vdW and 1.76 (52%) in RPBE. Every one was too far uphill in every method, so the methods' spread doesn't show this error. VASP repeated three of them in all but RPBE, and was a further 0.05 to 0.36 eV uphill (2% to 13% of the error). In rev-vdW-DF2, 93 differences between them of over 0.3 eV (5.1 on average) were 15% off, and 95% had the right sign. So rev-vdW-DF2 missed our pass mark (0.5 eV and 15%). For 3 that burn two precursors' ligands, the mean absolute error was 5.53 eV (8.9% of the mean size) in rev-vdW-DF2, 4.46 (7.1%) in r²SCAN+rVV10, 5.67 (9.1%) in optB88-vdW and 4.88 (7.8%) in RPBE. So rev-vdW-DF2 missed our pass mark (the same).", "Against 15 barriers of small molecules on Ru, Rh, Ir and NiAl, derived from measurements (three are those of functionals that match molecular beams, one of them RPBE), the mean absolute error was 0.41 eV (46% of the mean size) in rev-vdW-DF2, 0.50 (55%) in r²SCAN+rVV10, 0.35 (39%) in optB88-vdW and 0.16 (18%) in RPBE. On average rev-vdW-DF2 put the 7 from the gas 0.56 eV (77%) too low, the 5 splittings on the surface 0.29 eV (31%) too low and the 3 recombinations 0.28 eV (22%) too high. In rev-vdW-DF2, 29 differences between them of over 0.2 eV (0.87 on average) were 58% off, and 86% had the right sign. So rev-vdW-DF2 missed our pass mark (0.2 eV and 25%, with differences under 50% off and 85% right in sign). RPBE met it. Trends between faces are barely tested. No measured case had a halogen, a precursor or a large ligand, or was on Mo or a silicide.", "Against 9 binding energies of H, O and small molecules on Ru, Rh and Ir, derived from measurements, the mean absolute error was 0.33 eV (29% of the mean size) in rev-vdW-DF2, 0.49 (43%) in r²SCAN+rVV10, 0.33 (29%) in optB88-vdW and 0.29 (25%) in RPBE. In rev-vdW-DF2, all of them were too strong. RPBE's error is mostly that of NH₃ and two alkanes, which it binds too weakly or not at all. In rev-vdW-DF2, 7 differences between them of over 0.2 eV (0.61 on average) were 25% off, and 100% had the right sign. So rev-vdW-DF2 missed our pass mark (0.2 eV and 25%, with differences under 50% off and 85% right in sign). Trends between faces are barely tested. No measured case had a halogen, a precursor or a large ligand, or was on Mo or a compound."], "this_network": {"fragments": 59, "steps": {"with a saddle": 76, "with no saddle on their lowest proposed path": 1, "with an estimated top": 2, "left out for want of a value": 1}, "layers": 10, "left_out": ["Ru(EtCp)2* → Ru(EtCp)* + (EtCp)*"]}, "how_steps_are_given": "Each functional's list is the reaction energy and the barrier (electronic, in eV), and log10 of the rate constant per second at 200, 300 and 400 °C. All are for the bare face, and count from reactants that lie apart, so crowding changes them. A rate is the constant times each reactant's coverage, and a landing's is for one site at its dose's pressure. The bonds and the prefactor are rev-vdW-DF2's, and the prefactor goes with the electronic barrier at 300 °C. The lists of fastest steps rank only scissions, chosen transfers and desorption, and not additions or most other reverse steps, which may be faster.", "cycle": {"simulation": "rev-vdW-DF2's at 400 °C", "outcome": "the cycles deposit an excess of the co-reactant's metal, with solid C favoured; the co-reactant by itself, from the clean face, goes on depositing its own metal", "route": "A closed route for one unit of film, which doesn't run at any useful rate. It's pieced together from the commonest steps in any of that simulation's cycles, with a preference for taking up a co-reactant and for ordinary by-products.", "net": {"reaction": "Ru(EtCp)2(g) + 5/6 [AlH(CH3)2]3(g) → RuAl(s) + 3/2 AlH2(CH3)(g) + 2 cyclo[C(CHCH3)CHCHCHCH](g) + 7/4 C2H4(g) + 5/2 H2(g)", "electronic energy, and free energy at 200, 300 and 400 °C with each gas at 1 bar, in eV": {"rev-vdW-DF2": [5.37, 0.57, -0.27, -1.1], "r²SCAN+rVV10": [6.17, 1.37, 0.54, -0.3], "optB88-vdW": [5.4, 0.61, -0.23, -1.07], "RPBE": [4.61, -0.18, -1.02, -1.86]}, "agreement": "The functionals disagree on the sign at 300 °C, where they differ by up to 1.56 eV, or 303% of its mean size.", "by_other_methods": {"about": "Enthalpy at 298 K, partly from measurement. The gases and the solid's free atoms are in each method, in Gaussians, with rev-vdW-DF2's vibrations. The atoms condense by their elements' measured enthalpies of sublimation (CRC Handbook, 2000), and a compound forms from its elements in rev-vdW-DF2. It has no spin–orbit coupling, whose lowering of a heavy atom would put deposition further downhill. No rate or simulation uses it. Against the tabulated enthalpies of 12 reductions of gaseous halides and oxides by H₂, the mean absolute error was 0.46 eV (20% of the mean size) in ωB97M-V, 0.55 (23%) in ωB97M(2) and 0.35 (15%) in CCSD(T). So ωB97M-V missed our pass mark (0.5 eV and 15%). On the 26 reactions by which the slabs' methods were checked, the mean absolute error was 0.72 eV (21% of the mean size) in ωB97M-V, 0.85 (25%) in ωB97M(2) and 0.32 (9.4%) in CCSD(T). On the 3 that burn ligands, the mean absolute error was 1.68 eV (2.7% of the mean size) in ωB97M-V, 1.68 (2.7%) in ωB97M(2) and 0.32 (2.1%) in CCSD(T) (on the 1 that gave a value). No scored case had Rh or Ir.", "enthalpy_at_25_°C_eV": {"CCSD(T)": 5.49, "ωB97M-V": 5.42, "ωB97M(2)": 6.09}}}, "doses": [{"dose": "Ru(EtCp)2", "sum": "Al(s) + Ru(EtCp)2(g) → RuAl(s) + 2 cyclo[CCCHCHCH]* + 7/4 C2H4(g) + 5/2 H2(g) + 1/4 C2*", "steps": [{"step": "Ru(EtCp)2(g) → Ru(EtCp)2*", "rev-vdW-DF2": [-0.75, 0.0, 3.7, 3.6, 3.6], "r²SCAN+rVV10": [-0.79, 0.0, 3.7, 3.6, 3.6], "optB88-vdW": [-0.88, 0.0, 3.7, 3.6, 3.6], "RPBE": [0.29, 0.29, -4.5, -3.7, -3.2]}, {"step": "Ru(EtCp)2* → Ru(cyclo[C(CHCH3)CHCHCHCH])(EtCp)* + H*", "rev-vdW-DF2": [-0.96, 1.18, 1.5, 3.5, 4.8], "r²SCAN+rVV10": [-0.6, 1.23, 1.1, 3.1, 4.5], "optB88-vdW": [-1.05, 1.27, 0.6, 2.7, 4.2], "RPBE": [-0.08, 1.53, -2.2, 0.4, 2.2], "bonds_at_the_saddle": "C–H 1.54 Å", "log10_prefactor": 13.9}, {"step": "Ru(cyclo[C(CHCH3)CHCHCHCH])(EtCp)* → Ru(EtCp)* + cyclo[C(CHCH3)CHCHCHCH]*", "rev-vdW-DF2": [-1.21, 0.12, 11.4, 11.6, 11.7], "r²SCAN+rVV10": [-1.1, 0.21, 10.4, 10.8, 11.1], "optB88-vdW": [-1.26, 0.08, 11.8, 11.9, 12.0], "RPBE": [-1.49, 0.02, 12.4, 12.4, 12.5], "bonds_at_the_saddle": "Ru–C 3.07 Å", "log10_prefactor": 12.6}, {"step": "Ru(EtCp)* → Ru(cyclo[C(CHCH3)CHCHCHCH])* + H*", "rev-vdW-DF2": [0.64, 1.23, 1.4, 3.4, 4.8], "r²SCAN+rVV10": [0.91, 1.41, -0.5, 1.8, 3.5], "optB88-vdW": [0.56, 1.18, 1.9, 3.8, 5.2], "RPBE": [0.78, 1.3, 0.6, 2.8, 4.3], "bonds_at_the_saddle": "C–H 1.89 Å", "log10_prefactor": 14.2}, {"step": "Ru(cyclo[C(CHCH3)CHCHCHCH])* → Ru* + cyclo[C(CHCH3)CHCHCHCH]*", "note": "Its top is the highest of several saddles.", "rev-vdW-DF2": [0.58, 1.15, 1.3, 3.4, 4.8], "r²SCAN+rVV10": [0.78, 1.31, -0.4, 2.0, 3.7], "optB88-vdW": [0.46, 1.05, 2.4, 4.3, 5.6], "RPBE": [0.53, 1.2, 0.8, 2.9, 4.5], "bonds_at_the_saddle": "Ru–C 2.34 Å", "log10_prefactor": 13.5}, {"step": "cyclo[C(CHCH3)CHCHCHCH]* → cyclo[C(CHCH2)CHCHCHCH]* + H*", "times": "2", "rev-vdW-DF2": [0.49, 1.31, 0.6, 2.8, 4.4], "r²SCAN+rVV10": [0.76, 1.45, -0.8, 1.6, 3.4], "optB88-vdW": [0.41, 1.27, 1.0, 3.2, 4.7], "RPBE": [0.48, 1.29, 0.9, 3.0, 4.6], "bonds_at_the_saddle": "C–H 1.92 Å", "log10_prefactor": 14.4}, {"step": "cyclo[C(CHCH2)CHCHCHCH]* → cyclo[C(CHCH)CHCHCHCH]* + H*", "times": "2", "rev-vdW-DF2": [0.7, 1.33, 0.7, 2.9, 4.5], "r²SCAN+rVV10": [0.77, 1.25, 1.6, 3.7, 5.1], "optB88-vdW": [0.63, 1.42, -0.3, 2.1, 3.8], "RPBE": [0.6, 1.48, -0.9, 1.6, 3.4], "bonds_at_the_saddle": "C–H 1.59 Å", "log10_prefactor": 14.6}, {"step": "cyclo[C(CHCH)CHCHCHCH]* → cyclo[C(CHC)CHCHCHCH]* + H*", "times": "2", "rev-vdW-DF2": [0.78, 1.01, 3.5, 5.1, 6.3], "r²SCAN+rVV10": [0.87, 1.06, 3.0, 4.7, 5.9], "optB88-vdW": [0.79, 1.07, 2.8, 4.6, 5.8], "RPBE": [0.91, 1.23, 1.1, 3.1, 4.5], "bonds_at_the_saddle": "C–H 1.82 Å", "log10_prefactor": 14.0}, {"step": "cyclo[C(CHC)CHCHCHCH]* → cyclo[C(CHC)CCHCHCH]* + H*", "times": "2", "rev-vdW-DF2": [0.42, 1.48, -2.3, 0.2, 2.0], "r²SCAN+rVV10": [0.62, 1.52, -2.7, -0.1, 1.8], "optB88-vdW": [0.33, 1.5, -2.5, 0.1, 1.9], "RPBE": [0.41, 1.41, -1.6, 0.9, 2.6], "bonds_at_the_saddle": "C–H 1.25 Å", "log10_prefactor": 13.3}, {"step": "cyclo[C(CHC)CCHCHCH]* → cyclo[CCCHCHCH]* + CHC*", "times": "2", "rev-vdW-DF2": [0.14, 1.32, -0.2, 2.2, 3.9], "r²SCAN+rVV10": [0.14, 1.21, 1.0, 3.2, 4.7], "optB88-vdW": [0.12, 1.36, -0.7, 1.8, 3.5], "RPBE": [0.11, 1.47, -1.8, 0.8, 2.7], "bonds_at_the_saddle": "C–C 2.10 Å", "log10_prefactor": 13.8}, {"step": "CHC* → C2* + H*", "times": "1/4", "rev-vdW-DF2": [0.29, 0.69, 6.6, 7.7, 8.4], "r²SCAN+rVV10": [0.27, 0.68, 6.6, 7.7, 8.5], "optB88-vdW": [0.2, 0.64, 7.1, 8.1, 8.8], "RPBE": [0.33, 0.81, 5.3, 6.6, 7.5], "bonds_at_the_saddle": "C–H 1.88 Å", "log10_prefactor": 13.7}, {"step": "CHC* + H* → CH2C*", "times": "7/4", "rev-vdW-DF2": [-0.17, 0.63, 5.9, 7.1, 7.9], "r²SCAN+rVV10": [-0.38, 0.65, 5.8, 7.0, 7.8], "optB88-vdW": [-0.09, 0.66, 5.7, 6.9, 7.8], "RPBE": [-0.11, 0.71, 5.2, 6.5, 7.4], "bonds_at_the_saddle": "C–H 1.82 Å", "log10_prefactor": 12.7}, {"step": "CH2C* + H* → CH2CH*", "times": "7/4", "rev-vdW-DF2": [-0.71, 0.26, 10.0, 10.5, 10.8], "r²SCAN+rVV10": [-0.78, 0.23, 10.4, 10.8, 11.1], "optB88-vdW": [-0.76, 0.31, 9.6, 10.1, 10.5], "RPBE": [-0.94, 0.33, 9.4, 10.0, 10.4], "bonds_at_the_saddle": "C–H 1.81 Å", "log10_prefactor": 12.8}, {"step": "CH2CH* + H* → C2H4*", "times": "7/4", "rev-vdW-DF2": [-0.57, 0.58, 5.7, 6.6, 7.4], "r²SCAN+rVV10": [-0.63, 0.4, 7.6, 8.2, 8.7], "optB88-vdW": [-0.5, 0.75, 3.9, 5.2, 6.1], "RPBE": [-0.48, 0.84, 2.9, 4.4, 5.4], "bonds_at_the_saddle": "C–H 1.49 Å", "log10_prefactor": 11.8}, {"step": "C2H4* → C2H4(g)", "times": "7/4", "rev-vdW-DF2": [0.94, 0.94, 6.8, 8.5, 9.7], "r²SCAN+rVV10": [0.81, 0.81, 8.2, 9.6, 10.6], "optB88-vdW": [1.02, 1.02, 6.0, 7.8, 9.1], "RPBE": [0.5, 0.5, 11.5, 12.4, 12.9], "log10_prefactor": 16.8}, {"step": "Al(s) → Al*", "reaction_energy_eV": {"rev-vdW-DF2": 0.77, "r²SCAN+rVV10": 1.05, "optB88-vdW": 0.68, "RPBE": 0.73}}, {"step": "2 H* → H2*", "times": "5/2", "rev-vdW-DF2": [0.34, 1.19, 0.7, 2.8, 4.3], "r²SCAN+rVV10": [0.15, 1.0, 2.8, 4.5, 5.8], "optB88-vdW": [0.44, 1.35, -1.0, 1.4, 3.2], "RPBE": [0.33, 1.31, -0.6, 1.8, 3.5], "bonds_at_the_saddle": "H–H 1.11 Å", "log10_prefactor": 13.3}, {"step": "H2* → H2(g)", "times": "5/2", "rev-vdW-DF2": [0.05, 0.05, 11.7, 11.7, 11.6], "r²SCAN+rVV10": [0.04, 0.04, 11.8, 11.7, 11.6], "optB88-vdW": [0.06, 0.06, 11.6, 11.6, 11.5], "RPBE": [-0.01, 0.0, 12.3, 12.1, 12.0], "log10_prefactor": 12.1}, {"step": "Ru* → Ru(s)", "reaction_energy_eV": {"rev-vdW-DF2": -1.54, "r²SCAN+rVV10": -1.83, "optB88-vdW": -1.37, "RPBE": -1.11}}, {"step": "Ru(s) + Al* → RuAl(s)", "reaction_energy_eV": {"rev-vdW-DF2": -2.03, "r²SCAN+rVV10": -2.45, "optB88-vdW": -1.98, "RPBE": -2.0}}]}, {"dose": "AlH(CH3)2", "sum": "5/6 [AlH(CH3)2]3(g) + 2 cyclo[CCCHCHCH]* + 1/4 C2* → Al(s) + 3/2 AlH2(CH3)(g) + 2 cyclo[C(CHCH3)CHCHCHCH](g)", "steps": [{"step": "[AlH(CH3)2]3(g) → 3 AlH(CH3)2*", "times": "5/6", "rev-vdW-DF2": [-3.37, 0.0, 2.6, 1.5, -1.0], "r²SCAN+rVV10": [-3.8, 0.0, 2.7, 2.1, 1.0], "optB88-vdW": [-3.22, 0.0, 3.2, 2.1, -0.3], "RPBE": [-1.71, 0.0, 0.3, -2.1, -4.5]}, {"step": "AlH(CH3)2* → AlH(CH3)* + CH3*", "times": "5/2", "rev-vdW-DF2": [0.5, 0.67, 5.5, 6.7, 7.5], "r²SCAN+rVV10": [0.72, 0.81, 4.0, 5.4, 6.5], "optB88-vdW": [0.45, 0.65, 5.6, 6.8, 7.6], "RPBE": [0.34, 0.69, 5.3, 6.5, 7.4], "bonds_at_the_saddle": "Al–C 2.68 Å", "log10_prefactor": 12.5}, {"step": "AlH(CH3)* → AlH* + CH3*", "rev-vdW-DF2": [0.14, 0.44, 8.2, 9.0, 9.5], "r²SCAN+rVV10": [0.44, 0.77, 4.7, 6.1, 7.1], "optB88-vdW": [0.1, 0.38, 8.8, 9.5, 10.0], "RPBE": [0.11, 0.57, 6.8, 7.9, 8.6], "bonds_at_the_saddle": "Al–C 3.41 Å", "log10_prefactor": 12.9}, {"step": "AlH* → Al* + H*", "rev-vdW-DF2": [0.35, 0.68, 5.4, 6.7, 7.6], "r²SCAN+rVV10": [0.51, 0.93, 2.8, 4.5, 5.8], "optB88-vdW": [0.31, 0.61, 6.2, 7.3, 8.1], "RPBE": [0.26, 0.7, 5.2, 6.6, 7.5], "bonds_at_the_saddle": "Al–H 3.46 Å", "log10_prefactor": 12.7}, {"step": "CH3* → CH2* + H*", "times": "7/2", "rev-vdW-DF2": [0.78, 1.94, -7.1, -3.8, -1.4], "r²SCAN+rVV10": [1.02, 2.0, -7.7, -4.3, -1.8], "optB88-vdW": [0.7, 2.04, -8.2, -4.7, -2.2], "RPBE": [0.83, 2.09, -8.7, -5.1, -2.5], "bonds_at_the_saddle": "C–H 1.45 Å", "log10_prefactor": 13.3}, {"step": "CH2* → CH* + H*", "times": "7/2", "rev-vdW-DF2": [0.54, 1.45, -1.0, 1.5, 3.2], "r²SCAN+rVV10": [0.58, 1.44, -0.9, 1.5, 3.3], "optB88-vdW": [0.58, 1.54, -2.0, 0.7, 2.5], "RPBE": [0.6, 1.62, -2.8, 0.0, 2.0], "bonds_at_the_saddle": "C–H 1.90 Å", "log10_prefactor": 14.2}, {"step": "CH* → C* + H*", "times": "7/4", "rev-vdW-DF2": [0.53, 1.45, -1.7, 0.8, 2.7], "r²SCAN+rVV10": [0.76, 1.45, -1.7, 0.9, 2.7], "optB88-vdW": [0.42, 1.48, -2.0, 0.6, 2.5], "RPBE": [0.43, 1.62, -3.5, -0.6, 1.4], "bonds_at_the_saddle": "C–H 1.67 Å", "log10_prefactor": 13.6}, {"step": "AlH(CH3)* + H* → AlH2(CH3)*", "times": "3/2", "rev-vdW-DF2": [-0.83, 0.31, 9.5, 10.1, 10.4], "r²SCAN+rVV10": [-1.04, 0.31, 9.6, 10.1, 10.5], "optB88-vdW": [-0.79, 0.32, 9.4, 10.0, 10.4], "RPBE": [-0.75, 0.32, 9.4, 10.0, 10.4], "bonds_at_the_saddle": "Al–H 3.57 Å", "log10_prefactor": 12.8}, {"step": "AlH2(CH3)* → AlH2(CH3)(g)", "times": "3/2", "rev-vdW-DF2": [2.41, 2.41, -6.9, -2.6, 0.4], "r²SCAN+rVV10": [2.67, 2.67, -9.6, -4.8, -1.5], "optB88-vdW": [2.39, 2.39, -6.7, -2.4, 0.5], "RPBE": [1.92, 1.92, -1.6, 1.8, 4.1], "log10_prefactor": 18.6}, {"step": "C2* + H* → CHC*", "times": "1/4", "rev-vdW-DF2": [-0.29, 0.4, 8.3, 9.1, 9.6], "r²SCAN+rVV10": [-0.27, 0.42, 8.1, 8.9, 9.4], "optB88-vdW": [-0.2, 0.44, 7.9, 8.7, 9.3], "RPBE": [-0.33, 0.47, 7.5, 8.4, 9.0], "bonds_at_the_saddle": "C–H 1.88 Å", "log10_prefactor": 12.5}, {"step": "CH* + C* → CHC*", "times": "7/4", "rev-vdW-DF2": [-0.9, 0.83, 3.8, 5.3, 6.4], "r²SCAN+rVV10": [-0.99, 0.82, 3.8, 5.4, 6.5], "optB88-vdW": [-0.88, 0.86, 3.4, 5.1, 6.2], "RPBE": [-0.83, 0.97, 2.3, 4.1, 5.4], "bonds_at_the_saddle": "C–C 2.32 Å", "log10_prefactor": 12.6}, {"step": "cyclo[CCCHCHCH]* + CHC* → cyclo[C(CHC)CCHCHCH]*", "times": "2", "rev-vdW-DF2": [-0.14, 1.17, 0.4, 2.6, 4.1], "r²SCAN+rVV10": [-0.14, 1.07, 1.5, 3.5, 4.9], "optB88-vdW": [-0.12, 1.24, -0.3, 2.0, 3.6], "RPBE": [-0.11, 1.37, -1.7, 0.9, 2.7], "bonds_at_the_saddle": "C–C 2.10 Å", "log10_prefactor": 12.9}, {"step": "cyclo[C(CHC)CCHCHCH]* + H* → cyclo[C(CHC)CHCHCHCH]*", "times": "2", "rev-vdW-DF2": [-0.42, 1.06, 1.2, 3.2, 4.6], "r²SCAN+rVV10": [-0.62, 0.9, 2.8, 4.5, 5.7], "optB88-vdW": [-0.33, 1.17, -0.1, 2.1, 3.7], "RPBE": [-0.41, 1.0, 1.8, 3.7, 5.0], "bonds_at_the_saddle": "C–H 1.25 Å", "log10_prefactor": 12.5}, {"step": "cyclo[C(CHC)CHCHCHCH]* + H* → cyclo[C(CHCH)CHCHCHCH]*", "times": "2", "rev-vdW-DF2": [-0.78, 0.22, 10.6, 10.9, 11.2], "r²SCAN+rVV10": [-0.87, 0.19, 10.9, 11.2, 11.4], "optB88-vdW": [-0.79, 0.28, 10.0, 10.4, 10.8], "RPBE": [-0.91, 0.33, 9.4, 10.0, 10.4], "bonds_at_the_saddle": "C–H 1.82 Å", "log10_prefactor": 12.9}, {"step": "cyclo[C(CHCH)CHCHCHCH]* + H* → cyclo[C(CHCH2)CHCHCHCH]*", "times": "2", "rev-vdW-DF2": [-0.7, 0.63, 6.4, 7.5, 8.3], "r²SCAN+rVV10": [-0.77, 0.48, 8.1, 8.9, 9.4], "optB88-vdW": [-0.63, 0.79, 4.8, 6.1, 7.1], "RPBE": [-0.6, 0.87, 3.9, 5.4, 6.5], "bonds_at_the_saddle": "C–H 1.59 Å", "log10_prefactor": 13.1}, {"step": "cyclo[C(CHCH2)CHCHCHCH]* + H* → cyclo[C(CHCH3)CHCHCHCH]*", "times": "2", "rev-vdW-DF2": [-0.49, 0.82, 4.8, 6.4, 7.5], "r²SCAN+rVV10": [-0.76, 0.69, 6.2, 7.5, 8.5], "optB88-vdW": [-0.41, 0.87, 4.3, 6.0, 7.2], "RPBE": [-0.48, 0.81, 4.9, 6.5, 7.6], "bonds_at_the_saddle": "C–H 1.92 Å", "log10_prefactor": 13.6}, {"step": "cyclo[C(CHCH3)CHCHCHCH]* → cyclo[C(CHCH3)CHCHCHCH](g)", "times": "2", "rev-vdW-DF2": [2.64, 2.64, -9.2, -4.4, -1.0], "r²SCAN+rVV10": [2.63, 2.63, -9.1, -4.3, -0.9], "optB88-vdW": [2.68, 2.68, -9.6, -4.7, -1.3], "RPBE": [1.41, 1.41, 3.9, 6.5, 8.2], "log10_prefactor": 18.9}, {"step": "Al* → Al(s)", "reaction_energy_eV": {"rev-vdW-DF2": -0.77, "r²SCAN+rVV10": -1.05, "optB88-vdW": -0.68, "RPBE": -0.73}}]}]}, "competing_reactions": {"fastest_steps_of_each_reactant_and_ligand": {"Ru(EtCp)2*": [{"step": "Ru(EtCp)2* → Ru(EtCp)2(g)", "rev-vdW-DF2": [0.75, 0.75, 10.1, 11.3, 12.2], "r²SCAN+rVV10": [0.79, 0.79, 9.7, 11.0, 11.8], "optB88-vdW": [0.88, 0.88, 8.7, 10.2, 11.2], "RPBE": [-0.29, 0.0, 13.0, 13.1, 13.1], "log10_prefactor": 17.9}, {"step": "Ru(EtCp)2* → Ru(cyclo[C(CHCH3)CHCHCHCH])(EtCp)* + H*", "values": "as above"}, {"step": "Ru(EtCp)2* + H* → Ru(EtCp)* + EtCpH*", "note": "Its top isn't a converged saddle, but is held where a learned potential's was.", "rev-vdW-DF2": [-1.8, -10.3, -6.3, -3.5], "r²SCAN+rVV10": [-1.56, 2.4, -11.6, -7.4, -4.5], "optB88-vdW": [-1.84, 2.31, -10.6, -6.6, -3.8], "RPBE": [-1.22, 2.72, -15.0, -10.2, -6.9], "log10_prefactor": 13.7}], "AlH(CH3)2*": [{"step": "AlH(CH3)2* → AlH(CH3)* + CH3*", "values": "as above"}, {"step": "AlH(CH3)2* → Al(CH3)2* + H*", "rev-vdW-DF2": [0.85, 1.08, 2.9, 4.8, 6.2], "r²SCAN+rVV10": [1.06, 1.28, 0.8, 3.1, 4.7], "optB88-vdW": [0.81, 1.05, 3.2, 5.1, 6.4], "RPBE": [0.76, 1.0, 3.8, 5.6, 6.8], "bonds_at_the_saddle": "Al–H 3.69 Å", "log10_prefactor": 14.3}, {"step": "AlH(CH3)2* → AlH(CH3)2(g)", "rev-vdW-DF2": [1.99, 1.99, -1.8, 1.7, 4.1], "r²SCAN+rVV10": [2.23, 2.23, -4.4, -0.4, 2.3], "optB88-vdW": [1.97, 1.97, -1.6, 1.9, 4.3], "RPBE": [1.28, 1.28, 5.8, 8.0, 9.5], "log10_prefactor": 19.2}], "(EtCp)*": [{"step": "(EtCp)* → cyclo[C(CHCH3)CHCHCHCH]* + H*", "rev-vdW-DF2": [-0.32, 1.01, 3.4, 4.9, 6.0], "r²SCAN+rVV10": [-0.14, 1.04, 3.0, 4.6, 5.8], "optB88-vdW": [-0.37, 1.08, 2.5, 4.2, 5.4], "RPBE": [-0.14, 1.28, 0.4, 2.5, 4.0], "bonds_at_the_saddle": "C–H 1.58 Å", "log10_prefactor": 13.8}], "CH3*": [{"step": "CH3* → CH2* + H*", "values": "as above"}, {"step": "CH3* → CH3(g)", "rev-vdW-DF2": [2.35, 2.35, -8.4, -4.3, -1.4], "r²SCAN+rVV10": [2.12, 2.12, -5.9, -2.2, 0.3], "optB88-vdW": [2.38, 2.38, -8.7, -4.5, -1.6], "RPBE": [2.03, 2.03, -5.0, -1.5, 1.0], "log10_prefactor": 16.4}]}, "the_precursor_alone": {"about": "One dose and purge of the precursor on the clean face at 400 °C, in rev-vdW-DF2's simulation.", "gases_given_off_less_taken_up_per_nm2": {"H2(g)": 0.024, "C2H2(g)": 0.007, "Ru(EtCp)2(g)": -0.0055}, "left_on_each_nm2": {}, "one_of_its_routes": "Ru(EtCp)2(g) → Ru(s) + 2 cyclo[CCCHCHCH]* + 2 C2H2(g) + 4 H2(g)", "steps": [{"step": "Ru(EtCp)2(g) → Ru(EtCp)2*", "values": "as above"}, {"step": "Ru(EtCp)2* → Ru(cyclo[C(CHCH3)CHCHCHCH])(EtCp)* + H*", "values": "as above"}, {"step": "Ru(cyclo[C(CHCH3)CHCHCHCH])(EtCp)* → Ru(EtCp)* + cyclo[C(CHCH3)CHCHCHCH]*", "values": "as above"}, {"step": "Ru(EtCp)* → Ru(cyclo[C(CHCH3)CHCHCHCH])* + H*", "values": "as above"}, {"step": "Ru(cyclo[C(CHCH3)CHCHCHCH])* → Ru* + cyclo[C(CHCH3)CHCHCHCH]*", "values": "as above"}, {"step": "cyclo[C(CHCH3)CHCHCHCH]* → cyclo[C(CHCH2)CHCHCHCH]* + H*", "times": "2", "values": "as above"}, {"step": "cyclo[C(CHCH2)CHCHCHCH]* → cyclo[C(CHCH)CHCHCHCH]* + H*", "times": "2", "values": "as above"}, {"step": "cyclo[C(CHCH)CHCHCHCH]* → cyclo[C(CHC)CHCHCHCH]* + H*", "times": "2", "values": "as above"}, {"step": "cyclo[C(CHC)CHCHCHCH]* → cyclo[C(CHC)CCHCHCH]* + H*", "times": "2", "values": "as above"}, {"step": "cyclo[C(CHC)CCHCHCH]* → cyclo[CCCHCHCH]* + CHC*", "times": "2", "values": "as above"}, {"step": "CHC* + H* → C2H2*", "times": "2", "rev-vdW-DF2": [-0.5, 0.52, 7.7, 8.7, 9.4], "r²SCAN+rVV10": [-0.53, 0.35, 9.5, 10.1, 10.6], "optB88-vdW": [-0.55, 0.61, 6.7, 7.8, 8.6], "RPBE": [-0.64, 0.63, 6.5, 7.7, 8.5], "bonds_at_the_saddle": "C–H 1.79 Å", "log10_prefactor": 13.2}, {"step": "C2H2* → C2H2(g)", "times": "2", "rev-vdW-DF2": [1.75, 1.75, -1.6, 1.5, 3.7], "r²SCAN+rVV10": [1.64, 1.64, -0.4, 2.5, 4.6], "optB88-vdW": [1.84, 1.84, -2.5, 0.8, 3.1], "RPBE": [1.39, 1.39, 2.2, 4.7, 6.4], "log10_prefactor": 17.0}, {"step": "2 H* → H2*", "times": "4", "values": "as above"}, {"step": "H2* → H2(g)", "times": "4", "values": "as above"}, {"step": "Ru* → Ru(s)", "values": "as above"}]}, "by_thermodynamics": {"about": "Each reactant's most favourable overall reaction by itself or with the film, whatever its rate, among the calculated solids and this network's gases, by rev-vdW-DF2's free energy at 300 °C.", "Ru(EtCp)2": {"reaction": "Ru(EtCp)2(g) → Ru(s) + 19/2 C(s) + 9/2 CH4(g)", "electronic energy, and free energy at 200, 300 and 400 °C with each gas at 1 bar, in eV": {"rev-vdW-DF2": [-4.77, -7.06, -7.48, -7.89], "r²SCAN+rVV10": [-4.83, -7.13, -7.55, -7.95], "optB88-vdW": [-4.96, -7.26, -7.68, -8.08], "RPBE": [-3.83, -6.12, -6.54, -6.95]}, "agreement": "The functionals agree on the sign at 300 °C, where they differ by up to 1.14 eV, or 16% of its mean size."}, "AlH(CH3)2": {"reaction": "2 RuAl(s) + AlH(CH3)2(g) → Ru2Al3(s) + 1/4 C(s) + 7/4 CH4(g)", "electronic energy, and free energy at 200, 300 and 400 °C with each gas at 1 bar, in eV": {"rev-vdW-DF2": [-2.38, -2.33, -2.35, -2.35], "r²SCAN+rVV10": [-2.65, -2.59, -2.61, -2.62], "optB88-vdW": [-2.22, -2.17, -2.18, -2.19], "RPBE": [-2.33, -2.3, -2.3]}}}, "decomposition_in_the_gas": {"method": "Single points in Gaussian bases in our DFT code, on PBE0-D3(BJ) structures, for the single steps that a search with the learned potential OrbMol-v2 found likeliest. Saddles have transition-state theory's rates, and bonds that break without one a ceiling, from rejoining at every collision. The rates are for 10 Pa of the vapour in 100 Pa of N2, and are forward ones alone, so less is lost where the products rejoin. Surfaces, chains and routes of several steps aren't counted, and can be far faster. Against 5 measured rates of silanes' and aluminium alkyls' eliminations at high pressure, the rates were off by a mean factor of 18.1 in ωB97M-V, 19.8 in PBE0-D3(BJ) and 86.0 in r²SCAN-D4. As free-energy barriers, in ωB97M-V, 8 differences between them of over 0.2 eV (0.68 on average) were 29% off, and 100% had the right sign. So ωB97M-V missed our pass mark (tenfold, with differences under 50% off and 85% right in sign). No transition metal's rate was checked, nor the slowing at low pressure. These rates aren't in the simulation.", "Ru(EtCp)2": {"fastest_at_400_°C": "Ru(EtCp)2 → Ru(cyclo[C(CH2)CHCHCHCH])(EtCp) + CH3", "log10 of a ceiling on the calculated channels' forward rate per second at 200, 300 and 400 °C": {"ωB97M-V": [-18.3, -11.7, -7.0], "PBE0-D3(BJ)": [-16.8, -10.4, -5.9], "r²SCAN-D4": [-13.3, -7.5, -3.5], "ωB97M(2)": [-18.6, -11.9, -7.2], "CCSD(T)": [-17.8, -11.2, -6.6]}}, "AlH(CH3)2": {"fastest_at_400_°C": "AlH(CH3)2 → AlH(CH3) + CH3", "log10 of a ceiling on the calculated channels' forward rate per second at 200, 300 and 400 °C": {"ωB97M-V": [-20.9, -14.0, -9.5], "PBE0-D3(BJ)": [-19.9, -12.5, -7.8], "r²SCAN-D4": [-18.8, -11.5, -6.9], "ωB97M(2)": [-21.1, -13.9, -9.3], "CCSD(T)": [-20.2, -13.2, -8.7]}, "notes_on_the_results": {"doubts": ["The splitting of Al2H2(CH3)4 or Al3H3(CH3)6 isn't counted as decomposition. In ωB97M-V, under 0.1% of the formula units in 10 Pa are single AlH(CH3)2 at 100 °C, and 99.9% at 400 °C. The total lacks their reactions with each other, and the oligomers' own channels."]}}}}, "simulated_growth": {"about": "Simulated every 25 °C. Growth is the metal's atoms a nm² in the last cycle, and counts from 0.15. It's unlimited, as in chemical vapour deposition, if it's over 30 or if a dose of the precursor by itself still deposits over a quarter as much after 200 to 1,900 s of it, on the shared steps, which lack any traps or routes that this cycle's add. That deposit may then still be changing, by tenfold or more. What one reactant deposits otherwise is named at about that share, and etching is a net loss of the metal. Such rates assume an endless supply of gas. Self-limited growth needn't be saturated, since the cycle may clear the residues that stop a reactant by itself. A window is where growth is self-limited, the metal's share of the deposit is within 9 at.% of the film's, the precursor doesn't go on depositing with its residues, and no foreign solid is named. One is named only if it's favoured at the end of every dose (in unlimited growth, of the precursor's), among the elements and the incomplete set of compounds, nearly all binary, that were calculated. The face also has to hold over one atom a nm² of each of its foreign elements, even if only in whole ligands, so a solid may be favoured within a window too. Of several, the one that gains most for each of its atoms is named, though another may be more stable. Where the cycles swing, and no solid passes that test in all of them, one that passes it in over half of them is named. All four functionals put every checked deposition from a halide, a carbonyl or RuO4 too far uphill, by about half of its enthalpy's mean size, so a lack of growth, or etching, may be false even where they agree.", "doubt": "Its outcome depends on steps whose tops weren't found. The precursor's carbon has no sink in the model's main runs, so any that stays shuts the face, and limits the growth by assumption. A lack of deposition by the precursor alone, or a window's upper end, is therefore no sign that it's stable. In the other limit, if its carbon can also become graphite with no barrier, which may be too easy, the precursor alone still stops up to 650 °C in rev-vdW-DF2. Other residues, or fragments that don't reach bare C, can still shut the face, so that is no sign of stability either.", "rev-vdW-DF2": {"outcomes": {"50 °C": "no growth of RuAl", "75 to 200 °C": "no growth of RuAl, with solid C favoured", "225 °C": "no growth of RuAl, with solid C favoured; the co-reactant by itself, from the clean face, goes on depositing its own metal", "250 to 275 °C": "the cycles deposit an excess of the co-reactant's metal, with solid C favoured; the co-reactant by itself, from the clean face, goes on depositing its own metal", "300 to 325 °C": "the cycles deposit an excess of the co-reactant's metal; the co-reactant by itself, from the clean face, goes on depositing its own metal", "350 to 500 °C": "the cycles deposit an excess of the co-reactant's metal, with solid C favoured; the co-reactant by itself, from the clean face, goes on depositing its own metal", "525 to 650 °C": "the cycles deposit an excess of the co-reactant's metal; the co-reactant by itself, from the clean face, goes on depositing its own metal"}, "°C": [100, 150, 200, 250, 300, 350, 400], "Ru in a cycle": [0, 0, 0, 0, 0, 0, 0], "Al in a cycle": [0, 0, 0.13, 3.1, 27, 250, 1900], "Ru from the precursor alone, with no sink for its carbon": [0, 0, 0, 0, 0, 0, 0], "Ru from the precursor alone, if its residues can form solids, and its carbon graphite, with no barrier": [0, 0, 0, 0, 0, 0, 0], "atoms from AlH(CH3)2 alone, in one dose after a long exposure of the clean face": [0, 0, 0.12, 2.1, 27, 250, 1900], "still_changing_in_the_last_cycle": "175 to 200 °C", "C left in broken ligands by its first dose": [0, 0, 0.0052, 0.012, 0.024, 0.041, 0.061], "at_225_°C_where_the_cycles_give_no_growth": {"left_on_each_nm2": {"AlH2(CH3)*": 8.2, "Al*": 7.7, "CH3*": 2.3, "H*": 0.46}}}, "r²SCAN+rVV10": {"outcomes": {"50 to 75 °C": "no growth of RuAl", "100 to 225 °C": "no growth of RuAl, with solid C favoured", "250 °C": "no growth of RuAl, with solid Al4C3 favoured; the co-reactant by itself, from the clean face, goes on depositing its own metal", "275 to 325 °C": "the cycles deposit an excess of the co-reactant's metal, with solid Al4C3 favoured; the co-reactant by itself, from the clean face, goes on depositing its own metal", "350 to 500 °C": "the cycles deposit an excess of the co-reactant's metal, with solid C favoured; the co-reactant by itself, from the clean face, goes on depositing its own metal", "525 to 650 °C": "the cycles deposit an excess of the co-reactant's metal; the co-reactant by itself, from the clean face, goes on depositing its own metal"}, "°C": [100, 150, 200, 250, 300, 350, 400], "Ru in a cycle": [0, 0, 0, 0, 0, 0, 0], "Al in a cycle": [0, 0, 0, 0.38, 2.7, 20, 140], "Ru from the precursor alone, with no sink for its carbon": [0, 0, 0, 0, 0, 0, 0], "Ru from the precursor alone, if its residues can form solids, and its carbon graphite, with no barrier": [0, 0, 0, 0, 0, 0, 0], "atoms from AlH(CH3)2 alone, in one dose after a long exposure of the clean face": [0, 0, 0, 0.22, 2.2, 20, 140], "where_the_layer_swings_from_cycle_to_cycle_so_that_the_last_ones'_mean_is_given": "200 °C", "C left in broken ligands by its first dose": [0, 0, 0, 0.0074, 0.023, 0.042, 0.064], "at_250_°C_where_the_cycles_give_no_growth": {"left_on_each_nm2": {"AlH2(CH3)*": 8.7, "Al*": 5.5, "CH3*": 1.2, "H*": 0.64}, "most_limiting_step": "The face is still slowly filling with C, of which the doses remove less than they bring."}}, "optB88-vdW": {"outcomes": {"50 to 75 °C": "no growth of RuAl", "100 to 250 °C": "no growth of RuAl, with solid C favoured", "275 to 300 °C": "the cycles deposit an excess of the co-reactant's metal, with solid Al4C3 favoured; the co-reactant by itself, from the clean face, goes on depositing its own metal", "325 to 350 °C": "the cycles deposit an excess of the co-reactant's metal; the co-reactant by itself, from the clean face, goes on depositing its own metal", "375 to 525 °C": "the cycles deposit an excess of the co-reactant's metal, with solid C favoured; the co-reactant by itself, from the clean face, goes on depositing its own metal", "550 to 650 °C": "the cycles deposit an excess of the co-reactant's metal; the co-reactant by itself, from the clean face, goes on depositing its own metal"}, "°C": [100, 150, 200, 250, 300, 350, 400], "Ru in a cycle": [0, 0, 0, 0, 0, 0.0052, 0], "Al in a cycle": [0, 0, 0.041, 0.24, 5.1, 28, 200], "Ru from the precursor alone, with no sink for its carbon": [0, 0, 0, 0, 0, 0, 0], "Ru from the precursor alone, if its residues can form solids, and its carbon graphite, with no barrier": [0, 0, 0, 0, 0, 0, 0], "atoms from AlH(CH3)2 alone, in one dose after a long exposure of the clean face": [0, 0, 0.017, 0.13, 3.6, 28, 200], "still_changing_in_the_last_cycle": "200 °C", "C left in broken ligands by its first dose": [0, 0.0071, 0.016, 0.034, 0.063, 0.1, 0.13], "at_250_°C_where_the_cycles_give_no_growth": {"left_on_each_nm2": {"Al*": 8.8, "AlH2(CH3)*": 7.8, "CH3*": 1.9, "H*": 0.74}, "most_limiting_step": "Ru(EtCp)2* → Ru(cyclo[C(CHCH3)CHCHCHCH])(EtCp)* + H*, in the dose and purge of Ru(EtCp)2. Its barrier on the bare face is 1.27 eV. Made ten times faster both ways, it raises the growth a few cycles later from 0.00011 to 0.0011, the most of 22 tried that pile up no residue. Over the last 20 of 200 more cycles the mean growth is 0.0011 with that haste, and 0.00011 without."}}, "RPBE": {"outcomes": {"50 to 175 °C": "no growth of RuAl", "200 °C": "no growth of RuAl, with solid Al4C3 favoured", "225 °C": "no growth of RuAl; the co-reactant by itself, from the clean face, goes on depositing its own metal", "250 to 650 °C": "the cycles deposit an excess of the co-reactant's metal; the co-reactant by itself, from the clean face, goes on depositing its own metal"}, "°C": [100, 150, 200, 250, 300, 350, 400], "Ru in a cycle": [0, 0, 0, 0, 0, 0, 0], "Al in a cycle": [0, 0.024, 0.22, 1.5, 6.5, 62, 430], "Ru from the precursor alone, with no sink for its carbon": [0, 0, 0, 0, 0, 0, 0], "Ru from the precursor alone, if its residues can form solids, and its carbon graphite, with no barrier": [0, 0, 0, 0, 0, 0, 0], "atoms from AlH(CH3)2 alone, in one dose after a long exposure of the clean face": [0, 0, 0.096, 1.3, 6.5, 62, 430], "still_changing_in_the_last_cycle": "175 °C", "C left in broken ligands by its first dose": [0, 0, 0, 0, 0, 0, 0], "at_225_°C_where_the_cycles_give_no_growth": {"left_on_each_nm2": {"Al*": 5.4, "H*": 1.3, "AlH3*": 0.92, "AlH2(CH3)*": 0.25}}}, "rev-vdW-DF2, if every adsorbate crowds every other": {"50 to 100 °C": "no growth of RuAl", "125 to 200 °C": "no growth of RuAl, with solid C favoured", "225 °C": "no growth of RuAl, with solid Al4C3 favoured", "250 °C": "the cycles deposit an excess of the co-reactant's metal, with solid Al4C3 favoured; the co-reactant by itself, from the clean face, goes on depositing its own metal", "275 °C": "the cycles deposit an excess of the co-reactant's metal, with solid C favoured; the co-reactant by itself, from the clean face, goes on depositing its own metal", "300 to 650 °C": "the cycles deposit an excess of the co-reactant's metal; the co-reactant by itself, from the clean face, goes on depositing its own metal"}}, "one_simulated_cycle": {"about": "Cycle 100 of rev-vdW-DF2's simulation at 400 °C, on each nm². Only the largest amounts are given.", "doses": [{"dose": "Ru(EtCp)2", "gases_given_off_less_taken_up": {"H2(g)": 0.013, "CH3(g)": 0.013}, "left_after_its_purge": {"Al*": 8.5, "cyclo[CCCHCHCH]*": 0.78}, "change_in_solids": {"Al(s)": 0.048}}, {"dose": "AlH(CH3)2", "gases_given_off_less_taken_up": {"AlH(CH3)2(g)": -14000, "Al(CH3)3(g)": 8300, "AlH2(CH3)(g)": 4800, "H2(g)": 2600, "[AlH(CH3)2]2(g)": -270, "CH4(g)": 260, "CH3(g)": 100}, "left_after_its_purge": {"Al*": 8.6, "cyclo[CCCHCHCH]*": 0.78}, "change_in_solids": {"Al(s)": 1900}}], "atoms_still_piling_up_in_each_cycle": {"C": 0.02, "H": 0.011}}, "simulated_window_up_to_400_°C": {"rev-vdW-DF2": "none", "r²SCAN+rVV10": "none", "optB88-vdW": "none", "RPBE": "none", "agreement": "No functional has one.", "rev-vdW-DF2, if every adsorbate crowds every other": "none", "rev-vdW-DF2, if the steps whose tops weren't found have no barrier": "none"}}